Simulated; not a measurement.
{"formula": "KMn(SeO4)2", "space_group": "P-1", "property": "band gap", "method": {"name": "HSE06, without phonons or spin–orbit coupling", "program": "dft", "known_error": "In our tests on 44 magnetic insulators of 3d metals, HSE06 missed the measured gap, mostly an edge of absorption, by 0.7 eV on average, and was usually too wide."}, "notes": ["Whether the gap is direct is judged in the zone of the magnetic cell, which is twice as large as the crystal's primitive cell and folds its bands.", "Excitations within a partly filled d shell can absorb light far below this gap.", "The remaining notes are on the crystal's structure and ground state.", "r²SCAN can choose the wrong magnetic order, or give one to a crystal that really has none."], "structure": {"cell": {"a": 4.838, "b": 5.012, "c": 7.95, "alpha": 83.02, "beta": 85.35, "gamma": 68.09}, "sites": [["K", "1a", 0, 0, 0], ["Mn", "1b", 0, 0, 0.5], ["Se", "2i", 0.3846, 0.3709, 0.2958], ["O", "2i", 0.2372, 0.2331, 0.4646], ["O", "2i", 0.2435, 0.7758, 0.6859], ["O", "2i", 0.2788, 0.7183, 0.311], ["O", "2i", 0.3149, 0.3054, 0.1135]], "relaxed_in": "r²SCAN", "starting_structure": "a calculated one from the Materials Project"}, "values": {"band_gap_eV": 3.14, "gap_type": "indirect, but nearly direct", "least_direct_gap_eV": 3.16}, "ground_state": {"method": "r²SCAN", "program": "dft", "energy_above_hull_meV_per_atom": 33, "band_gap_eV": 1.24, "magnetic_order": "antiferromagnetic"}, "run_times": {"this_property": ["HSE06 single point with band energies (24 atoms, 24 k-points, bands at 6 k-points, spin-polarised): 83 s on 16 vCPUs (AMD EPYC)."]}}